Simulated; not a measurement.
{"formula": "C12H20Cl2PdS2", "space_group": "P-1", "property": "band gap", "method": {"name": "HSE06, without phonons or spin–orbit coupling, but for the values that name the coupling", "program": "dft", "known_error": ""}, "notes": ["If this gap lies between the filled and the empty d levels of Pd, excitations within that shell can absorb light far below it.", "Coordinates of k are in the reciprocal axes of the conventional cell."], "values": {"band_gap_eV": 3.38, "gap_type": "indirect", "valence_top_at": "zone-boundary point k = (0.5, 0.5, 0.5)", "conduction_bottom_at": "zone-boundary point k = (0, 0.5, 0)", "least_direct_gap_eV": 3.5, "least_direct_gap_at": "zone-boundary point k = (0, 0.5, 0)", "band_gap_with_spin_orbit_eV": 3.35}, "structure": {"cell": {"a": 6.088, "b": 6.653, "c": 17.728, "alpha": 83.38, "beta": 80.08, "gamma": 81.72}, "sites": [["Pd", "1a", 0, 0, 0], ["Pd", "1h", 0.5, 0.5, 0.5], ["C", "2i", 0.035, 0.7668, 0.4343], ["C", "2i", 0.0285, 0.7731, 0.8328], ["C", "2i", 0.0859, 0.5581, 0.806], ["C", "2i", 0.1016, 0.5961, 0.379], ["C", "2i", 0.1997, 0.0164, 0.3314], ["C", "2i", 0.2134, 0.9119, 0.4122], ["C", "2i", 0.2355, 0.8854, 0.8117], ["C", "2i", 0.2566, 0.4426, 0.8569], ["C", "2i", 0.2675, 0.8444, 0.2763], ["C", "2i", 0.2959, 0.5965, 0.9092], ["C", "2i", 0.3178, 0.6473, 0.3274], ["C", "2i", 0.4102, 0.7693, 0.8609], ["H", "2i", 0.028, 0.409, 0.6562], ["H", "2i", 0.0639, 0.5195, 0.1862], ["H", "2i", 0.0328, 0.7039, 0.4939], ["H", "2i", 0.0285, 0.0918, 0.3301], ["H", "2i", 0.1264, 0.1413, 0.1819], ["H", "2i", 0.1297, 0.1484, 0.5713], ["H", "2i", 0.1304, 0.4462, 0.4102], ["H", "2i", 0.1334, 0.8267, 0.2448], ["H", "2i", 0.1567, 0.5703, 0.7448], ["H", "2i", 0.189, 0.3115, 0.891], ["H", "2i", 0.1924, 0.0438, 0.8251], ["H", "2i", 0.2243, 1.0124, 0.4551], ["H", "2i", 0.2959, 0.8849, 0.7498], ["H", "2i", 0.3136, 0.1328, 0.3175], ["H", "2i", 0.3711, 0.5304, 0.9591], ["H", "2i", 0.4164, 0.5208, 0.2983], ["H", "2i", 0.4173, 0.387, 0.8236], ["H", "2i", 0.4132, 0.8756, 0.2336], ["H", "2i", 0.4606, 0.8698, 0.8976], ["H", "2i", 0.4382, 0.2976, 0.1749], ["S", "2i", 0.0046, 0.7144, 0.9379], ["S", "2i", 0.4769, 0.7367, 0.3943], ["Cl", "2i", 0.2651, 0.8265, 0.0716], ["Cl", "2i", 0.3818, 0.751, 0.5838]], "relaxed_in": "r²SCAN+rVV10", "starting_structure": "a measured one from the Crystallography Open Database"}, "ground_state": {"method": "r²SCAN+rVV10", "program": "dft", "energy_above_hull_meV_per_atom": 63, "band_gap_eV": 2.14, "magnetic_order": "none"}, "notes_on_the_results": {"notes": ["The gap with spin–orbit coupling is HSE06's, less the 0.03 eV that the coupling takes from the gap in r²SCAN on this structure.", "The remaining notes are on the crystal's structure and ground state.", "Its volume ends 6% smaller than in the measured structure from which it began. The calculation leaves out thermal and zero-point expansion."]}, "run_times": {"this_property": ["HSE06 single point with band energies (74 atoms, 16 k-points, bands at 4 k-points): 64 s on 32 vCPUs (Intel Xeon).", "r²SCAN single point, 2 runs (74 atoms): 6 s (16 k-points) and 15 s (60 k-points) on 16 vCPUs (AMD EPYC).", "r²SCAN single point with band energies, 3 runs (74 atoms, 16 k-points): from 11 s (bands at 15 k-points) to 24 s (bands at 80 k-points) on 16 vCPUs (AMD EPYC), summing to 55 s.", "r²SCAN+SOC single point with band energies (74 atoms, 16 k-points, with a search for the band edges over many further k-points): 48 s on 16 vCPUs (Intel Xeon).", "Together these used 67 vCPU-minutes.", "Of these, the runs added for a study of the band edges with spin–orbit coupling (methods run: r²SCAN, r²SCAN+SOC) used 33 vCPU-minutes.", "A calculation may also rest on runs that weren't added for it."]}}